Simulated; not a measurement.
{"formula": "BaPr2Sc2O7", "space_group": "P4_2/mnm", "property": "doping limits", "method": {"name": "r²SCAN supercells of the charged native defects, at one k-point, corrected for their size, and set against HSE06's band edges", "program": "VASP 6.6.1, with our DFT code for the band edges and the permittivity, and pydefect 0.10.1 for the correction", "known_error": "Where two crystals' limits differed by 0.75 eV or more, the one with the lower value had reached the higher measured carrier density in 26 of 26 p-type pairs, mostly against three oxides, and 36 of 47 n-type ones, and in wide gaps the limits can be too hopeful by 0.7 eV or more."}, "notes": ["A limit is the Fermi level at which the first of these native defects costs nothing, and says nothing of whether a dopant dissolves or is shallow.", "The remaining notes are on the crystal's structure and ground state.", "Pr is calculated as trivalent, with its 4f electrons held in the core, so their moment and levels are left out. Its PAW file is pslibrary's, regenerated with an added f projector that was set by agreement with VASP.", "Pr's filled 4f level can really lie above the anions' bands, and narrow the gap greatly.", "The gap in r²SCAN is usually too narrow, unless a real 4f level lies inside it."], "caution": "Some of these results are doubtful; see the notes after them.", "values": {"host_band_gap_eV": 5.18, "p_type_limit_above_valence_band_eV": 0.83, "n_type_limit_below_conduction_band_eV": 0.12, "growth_for_these_limits": "the best for each doping", "are_only_lower_bounds": true}, "structure": {"cell": {"a": 5.812, "c": 20.51}, "sites": [["Ba", "4f", 0.2408, 0.2408, 0], ["Pr", "8j", 0.2278, 0.2278, 0.1836], ["Sc", "8j", 0.2436, 0.2436, 0.3996], ["O", "4e", 0, 0, 0.0939], ["O", "4e", 0, 0, 0.3736], ["O", "4g", 0.283, 0.717, 0], ["O", "8h", 0, 0.5, 0.1116], ["O", "8j", 0.3087, 0.3087, 0.2918]], "relaxed_in": "r²SCAN", "starting_structure": "a calculated one from the Materials Project"}, "ground_state": {"method": "r²SCAN", "program": "our DFT code", "energy_above_hull_meV_per_atom": 0, "magnetic_order_without_4f_moments": "none"}, "notes_on_the_results": {"notes": ["The limits are from vacancies of Ba, Pr, Sc and O; interstitial Ba, Pr, Sc and O; the antisites O on Ba, O on Pr, O on Sc, Ba on O, Pr on O, Pr on Ba, Sc on O, Sc on Ba, Ba on Pr and Ba on Sc. Of the sites of O, only three were calculated. Net charges are in brackets, with any spin. With its electrons paired, each is taken at its usual charges, or, if it has none, at growing charges of both signs, up to one that is too great for it, and beyond 4 only as far as its ions' full charges lead. Unpaired electrons are tried where one of those states has a level for them. A listed state needn't be the defect's stable one anywhere in the gap, and at a high charge may include carriers that the host traps beside it. The supercell has 192 atoms, and its images lie 11.6 Å apart. There, at one mean-value k-point, away from Γ, VASP relaxed 141 defect structures with PBEsol, and then, with r²SCAN, each defect's best at each charge that it held. A relaxation stops, often at its first step in the second functional, once it is predicted to gain under 4 meV more in the first or 8 meV in the second, and that gain is counted. One that runs out of steps may have up to 50 meV left. The size correction (after Kumagai and Oba) uses a static permittivity of 21.", "Aligned by the mean electrostatic potential, HSE06's valence-band top lies 0.71 eV below r²SCAN's, and its conduction-band bottom 0.33 eV above r²SCAN's, whose gap is 4.13 eV with the supercell's settings. The 4f electrons of Pr are held in the core, so any band edge, level or trapping that they would bring is left out. The chemical potentials are bounded by the crystal's competing phases, calculated in our DFT code with r²SCAN at 0 K, and by O₂ at 1000 K and 1 bar, with free energies from CODATA and the NIST-JANAF tables. Any lower form of its own formula is ignored.", "p-type limit: 0.83 eV, counted from the valence-band top into the gap. With the Fermi level there, the O vacancy (2+) costs nothing. This is in the growth that favours p-type doping most, with chemical potentials, counted from the elements at 0 K, of −4.42 eV for Ba, −7.40 eV for Pr, −8.36 eV for Sc and −1.10 eV for O, in equilibrium with O₂ gas at 1000 K and 1 bar, solid Ba₃Sc₂O₆ from OQMD and solid BaO from the Materials Project.", "In that growth, with the Fermi level at the valence-band top, the formation energies, in the order in which the donors would pin it, are −1.65 eV for the O vacancy (2+), −0.69 eV for Pr on Ba (+), −0.63 eV for Sc on O (5+), −0.35 eV for interstitial Sc (3+), 0.93 eV for Pr on O (5+), 0.71 eV for interstitial Pr (3+), 1.18 eV for Ba on O (4+), 1.61 eV for Sc on O (4+, spin 1/2), 2.65 eV for Pr on O (4+, spin 1/2), 2.28 eV for interstitial Ba (2+), 1.25 eV for Sc on Ba (+), 3.77 eV for Ba on O (3+, spin 1/2), 1.40 eV for the O vacancy (+, spin 1/2), 4.82 eV for Sc on O (3+), 5.65 eV for Pr on O (3+), 3.86 eV for interstitial Sc (2+, spin 1/2), 4.83 eV for interstitial Pr (2+, spin 1/2), 5.18 eV for O on Sc (2+, spin 1/2), 7.17 eV for Ba on O (2+), 8.89 eV for Sc on O (2+, spin 1/2), 4.61 eV for O on Ba (+, spin 1/2), 9.36 eV for Pr on O (2+, spin 1/2), 5.92 eV for O on Sc (+, spin 1), 6.51 eV for interstitial Ba (+, spin 1/2), 6.72 eV for O on Pr (+), 11.12 eV for Ba on O (+, spin 1/2), 13.19 eV for Sc on O (+) and 13.37 eV for Pr on O (+). Around the O vacancy (2+), its nearest Sc (at first 2.27 Å away) moves about 0.1 Å outwards, and its 3 nearest Pr (at first 2.32 to 2.50 Å away) move about 0.2 Å outwards.", "n-type limit: 0.12 eV, counted from the conduction-band bottom into the gap. With the Fermi level there, interstitial O (2−) and Ba on Pr (−) cost nothing. This is in the growth that favours n-type doping most, with chemical potentials, counted from the elements at 0 K, of 0.00 eV for Ba, −0.13 eV for Pr, −0.75 eV for Sc and −5.98 eV for O, in equilibrium with elemental Ba and solid PrScO₃ from the Materials Project.", "In that growth, with the Fermi level at the conduction-band bottom, the formation energies, in the order in which the acceptors would pin it, are −0.23 eV for interstitial O (2−), −0.12 eV for Ba on Pr (−), 0.35 eV for the Pr vacancy (3−), 0.30 eV for the Ba vacancy (2−), 1.62 eV for the Sc vacancy (3−), 3.31 eV for O on Sc (5−), 4.11 eV for O on Ba (4−), 5.97 eV for O on Sc (4−, spin 1/2), 5.76 eV for O on Ba (3−, spin 1/2), 4.14 eV for the Pr vacancy (2−, spin 1/2), 5.48 eV for the Sc vacancy (2−, spin 1/2), 9.21 eV for O on Sc (3−), 9.49 eV for Pr on O (3−), 6.57 eV for Ba on O (2−), 3.52 eV for interstitial O (−, spin 1/2), 7.10 eV for O on Ba (2−), 3.66 eV for Ba on Sc (−), 9.74 eV for O on Pr (2−, spin 1/2), 5.23 eV for the Ba vacancy (−, spin 1/2), 5.30 eV for Sc on O (−), 5.69 eV for Pr on O (−), 11.51 eV for O on Sc (2−, spin 1/2), 6.16 eV for Ba on O (−, spin 1/2), 10.66 eV for O on Ba (−, spin 1/2), 13.63 eV for O on Pr (−, spin 1) and 15.33 eV for O on Sc (−). Where a defect costs more at a greater charge, by these energies it never takes that charge with the Fermi level in the gap. For O on Pr (5−) there is only a rough estimate from PBEsol, by which it would pin the Fermi level later. Interstitial O (2−) has 4 Pr at 2.33 Å and 4 O at 2.70 Å.", "HSE06 often falls short in a gap this wide. DD-RSH-CAM, a hybrid whose exact exchange follows the crystal's screening in r²SCAN, puts the band edges 6.4 eV apart, by our DFT code and without spin–orbit coupling. In oxides that is often 0.5 eV or more too wide. With its edges in place of HSE06's, the same defects would give a p-type limit of 1.59 eV and an n-type limit of 0.58 eV. In our tests on four oxides and nitrides, published n-type limits lay within about 0.2 eV of DD-RSH-CAM's, and three p-type ones between the two hybrids'.", "O on Ba (2+), O on Pr (3+), O on Pr (2+) and O on Sc (3+) are left out, since each doesn't hold that charge here, and takes electrons from the valence band or from distant atoms. Ba on O (4−), Ba on O (3−), Pr on O (2−), Sc on O (3−) and Sc on O (2−) are left out, since each doesn't hold that charge here, and gives electrons to the conduction band or to distant atoms. O on Pr (3−) is left out, since it gave no energy, so a limit may in truth lie deeper in the gap. Whether a defect holds a charge was tested only in PBEsol or r²SCAN, so a state that is left out might be held with the Fermi level between r²SCAN's band edge and HSE06's. The n-type limit lies beyond r²SCAN's own band edge, so such a state could pin the Fermi level sooner. One of the runs for each of Sc on O (5+), O on Ba (4−), O on Pr (5−) and O on Sc (3−) gave no usable energy, so a cheaper form may have been missed. A hole or an electron in a wide orbital that is made of a band's own states is taken to move with that band's edge from r²SCAN to HSE06. The formation energies above include that change, which is 1.43 eV for O on Pr (+), 0.71 eV for the Ba vacancy (−, spin 1/2), 0.67 eV for Ba on O (2−) and 0.67 eV for Pr on O (3−)."]}, "run_times": {"this_property": ["Our DFT code, r²SCAN single point (48 atoms, 16 k-points): 26 s on 4 vCPUs (AMD EPYC).", "Our DFT code, HSE06 single point with band energies (48 atoms, 16 k-points, bands at 1 k-point): 3.0 min on 32 vCPUs (Intel Xeon).", "Our DFT code, r²SCAN single point with band energies (48 atoms, 36 k-points, bands at 4 k-points): 16 s on 16 vCPUs (AMD EPYC).", "Our DFT code, r²SCAN DFPT Γ-point phonons, permittivity and Born charges with their ground state (48 atoms, 16 k-points, 16-point k-mesh for the field's response in a reduced basis): 40 min on 16 vCPUs (AMD EPYC).", "pydefect, finite-size charge corrections, 192 runs: 2 to 5 s each on 4 vCPUs, summing to 9.9 min.", "Our DFT code, r²SCAN DFPT permittivity and Born charges with their ground state (48 atoms, 16 k-points, 16-point k-mesh for the field's response in a reduced basis): 8.1 min on 16 vCPUs (Intel Xeon).", "Our DFT code, RPA@r²SCAN dielectric matrix at one q-point with its ground state (48 atoms, 2 k-points, 2,890 empty bands, 100 eV screening cutoff): 4.2 min on 16 vCPUs (Intel Xeon).", "Our DFT code, DD-RSH-CAM single point (48 atoms, 16 k-points): 4.9 min on 32 vCPUs (Intel Xeon).", "Our DFT code, DD-RSH-CAM's screened stand-in single point with band energies (48 atoms, 16 k-points, bands at 1 k-point): 7.3 min on 32 vCPUs (Intel Xeon).", "Its runs, timed or not, include those on the perfect crystal, and any on an element, but not those behind its hull of competing phases."]}}